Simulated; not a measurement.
{"formula": "ZrO2", "space_group": "P2_1/c", "property": "relaxed structure and ground state", "method": {"name": "r²SCAN+rVV10", "program": "dft", "in_general": "The crystal is relaxed with density functional theory in a plane-wave PAW code, using r²SCAN+rVV10, with spin. That is r²SCAN, a meta-GGA functional, with the nonlocal rVV10 term for dispersion forces. DFT starts from a learned potential's guess (PET-MAD or PET-OMat) where that lies near the starting structure, and from the starting structure too where the guess goes far. A few collinear magnetic orders are tried wherever a moment survives, and the relaxation keeps the starting symmetry unless such an order lowers it. All this is at 0 K, for perfectly ordered crystals, without zero-point energy, spin–orbit coupling or a Hubbard U."}, "structure": {"cell": {"a": 5.128, "b": 5.233, "c": 5.29, "beta": 99.14}, "sites": [["Zr", "4e", 0.2234, 0.0413, 0.2902], ["O", "4e", 0.0521, 0.7416, 0.5196], ["O", "4e", 0.4259, 0.157, 0.6641]], "relaxed_in": "r²SCAN+rVV10", "starting_structure": "a measured one from the Crystallography Open Database", "before_relaxation": {"space_group": "P2_1/c", "cell": {"a": 5.148, "b": 5.21, "c": 5.316, "beta": 99.21}, "sites": [["Zr", "4e", 0.2247, 0.0399, 0.2909], ["O", "4e", 0.051, 0.7401, 0.522], ["O", "4e", 0.432, 0.171, 0.658]]}}, "values": {"volume_Å3_per_atom": 11.68, "density_g_per_cm3": 5.84, "formation_energy_eV_per_atom": -3.802, "cohesive_energy_eV_per_atom": 7.69, "band_gap_eV": 4.16, "least_direct_gap_eV": 4.2, "magnetic_order": "none"}, "measured": ["Measured at 298 K: a = 5.148 Å, b = 5.210 Å, c = 5.316 Å and β = 99.21° (Suzuki-Muresan et al., Journal of Applied Crystallography, 2010; COD 2300296). The relaxed volume is 0.4% smaller. In the measured cell, the relaxed fractional coordinates put every atom within 0.09 Å of its measured place."], "notes_on_the_results": {"notes": ["Relaxed ZrO₂: space group P2_1/c, 12 atoms in the primitive cell, 11.68 Å³ per atom, 5.84 g/cm³", "Neighbours: Zr has 7 O at 2.06 to 2.25 Å. O1 has 4 Zr (1 at 2.15, 1 at 2.18 and 2 at 2.25 Å). O2 has 3 Zr (2 at 2.06 and 1 at 2.17 Å). The shortest Zr–Zr distance is 3.34 Å.", "Formation energy: −3.802 eV per atom, from ω-Zr (space group P6/mmm, lower in r²SCAN+rVV10 than its usual form) and O₂ molecules.", "Magnetism: no moments survive from a start with parallel spins.", "Band gap (r²SCAN+rVV10): 4.16 eV, indirect, from Γ to the zone-boundary point k = (0.5, 0, 0). The least direct gap is 4.20 eV, at a point near k = (0.45, 0, 0.15). Here k is in the reciprocal axes of the conventional cell."]}, "run_times": {"this_calculation": ["r²SCAN+rVV10 single point (12 atoms, 72 k-points, spin-polarised): 23 s on 4 vCPUs (AMD EPYC).", "r²SCAN+rVV10 single point (12 atoms, 280 k-points): 8 s on 16 vCPUs (AMD EPYC).", "r²SCAN+rVV10 relaxation (12 atoms, 72 k-points, 8 steps): 24 s on 16 vCPUs (Intel Xeon).", "r²SCAN+rVV10 single point with band energies (12 atoms, 72 k-points, bands at 147 k-points): 5 s on 16 vCPUs (AMD EPYC).", "r²SCAN+rVV10 single point with band energies, 2 runs (12 atoms, 72 k-points): 7 s (bands at 10 k-points) and 14 s (bands at 31 k-points) on 4 vCPUs.", "Together these used 13 vCPU-minutes."]}}